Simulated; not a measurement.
{"formula": "TlGeF5", "space_group": "C2/c", "property": "band gap", "method": {"name": "HSE06, without phonons or spin–orbit coupling, but for the values that name the coupling", "program": "dft"}, "notes": ["HSE06's band edges were sought on its k-mesh, at points where the ground state's bands lie at or near their edges, and where its own levels pointed to a narrower gap. So a place that symmetry doesn't fix is usually taken from those bands, and is only rough.", "The change that spin–orbit coupling makes to the gap is from HSE06 made self-consistent with it.", "In our tests on five halides of Tl or Pb, HSE06's gap with the coupling was 0.4 to 1.0 eV narrower than the measured one.", "Coordinates of k are in the reciprocal axes of the conventional cell."], "structure": {"cell": {"a": 7.711, "b": 7.693, "c": 7.398, "beta": 92.88}, "sites": [["Tl", "4e", 0, 0.4747, 0.25], ["Ge", "4a", 0, 0, 0], ["F", "4e", 0, 0.0655, 0.25], ["F", "8f", 0.0573, 0.2159, 0.5574], ["F", "8f", 0.2225, 0.0548, 0.9967]], "relaxed_in": "r²SCAN", "starting_structure": "a calculated one from the Alexandria database"}, "values": {"band_gap_eV": 5.63, "gap_type": "indirect, but nearly direct", "valence_top_at": "near k = (0.61, 0, 0.02)", "conduction_bottom_at": "zone-boundary point k = (0.5, 0.5, 0)", "least_direct_gap_eV": 5.65, "least_direct_gap_at": "zone-boundary point k = (0.5, 0.5, 0)", "band_gap_with_spin_orbit_eV": 5.53, "least_direct_gap_with_spin_orbit_eV": 5.55}, "ground_state": {"method": "r²SCAN", "program": "dft", "energy_above_hull_meV_per_atom": 0, "band_gap_eV": 4.91, "band_gap_with_spin_orbit_eV": 4.81, "magnetic_order": "none"}, "notes_on_the_results": {"on_the_method": {"known_error": "In our tests on ten ionic halides to which it gave 4 to 6 eV, HSE06 was 1.1 to 2.6 eV narrower than the measured band gap."}}, "run_times": {"this_property": ["HSE06 single point with band energies, 2 runs (14 atoms): 12 s (18 k-points, bands at 2 k-points) and 13 s (30 k-points, bands at 5 k-points) on 16 vCPUs (AMD EPYC).", "HSE06+SOC single point with band energies (14 atoms, 18 k-points, bands at 2 k-points): 74 s on 16 vCPUs (Intel Xeon).", "Together these used 26 vCPU-minutes."]}}